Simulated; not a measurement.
{"formula": "Hf2PtCu3", "space_group": "P4mm", "property": "magnetic ordering temperature, exchange couplings and magnons", "method": {"name": "r²SCAN linear response, with a classical Monte Carlo", "program": "The DFT code and UppASD 6.0.2"}, "notes": ["The spins are turned slightly, with all the electrons free to relax, and the energy is mapped on E = −Σ J e·e over pairs of unit vectors, so a positive J favours parallel spins.", "The model leaves out anisotropy, which can hold a collinear order against a small gain.", "The Curie–Weiss temperature is much rougher than an ordering temperature, and can have the wrong sign where couplings compete.", "A coupling's neighbours are the number of such pairs that an atom of its first site has, on average.", "An element's sites are numbered as they come in the structure.", "The values leave out spin–orbit coupling."], "caution": "Some of these results are doubtful; see the notes after them.", "structure": {"cell": {"a": 3.355, "c": 8.276}, "sites": [["Hf", "1a", 0, 0, 0], ["Hf", "1b", 0.5, 0.5, 0.4976], ["Pt", "1a", 0, 0, 0.6634], ["Cu", "1a", 0, 0, 0.3198], ["Cu", "1b", 0.5, 0.5, 0.172], ["Cu", "1b", 0.5, 0.5, 0.835]], "relaxed_in": "r²SCAN", "starting_structure": "a calculated one from the Open Quantum Materials Database"}, "values": {"curie_temperature_K": null, "mean_field_temperature_K": null, "curie_weiss_temperature_K": 59, "model_keeps_the_order": false, "magnon_bandwidth_meV": null, "mean_spins_with_what_they_induce_μB": {"Hf1": 0.22}, "chief_couplings": [{"pair": "Hf1–Hf1", "distance_Å": 3.36, "neighbours": 4, "J_meV": 2.72}, {"pair": "Hf1–Hf1", "distance_Å": 4.74, "neighbours": 4, "J_meV": 0.93}, {"pair": "Hf1–Hf1", "distance_Å": 6.71, "neighbours": 4, "J_meV": 0.27}, {"pair": "Hf1–Hf1", "distance_Å": 7.5, "neighbours": 8, "J_meV": 0.07}, {"pair": "Hf1–Hf1", "distance_Å": 8.93, "neighbours": 8, "J_meV": -0.05}]}, "ground_state": {"method": "r²SCAN", "program": "dft", "energy_above_hull_meV_per_atom": 68, "magnetic_order": "ferromagnetic", "kind_of_order_is_decided_in_this_method": false}, "notes_on_the_results": {"notes": ["No d or f shell in it has a moment of over 0.25 μB, so the model takes the atoms with the largest moments for its spins. Such moments needn't act as rigid spins, so its temperatures may be far off.", "In this calculation it is a metal.", "All of one atom's couplings add up to: Hf1 +15.2 meV. The model fades them out between 12 and 24 Å, and each sum is of the faded ones, though the chief couplings are given whole.", "Cooled in UppASD, the model ends in another collinear order, 0.47 meV per spin below this order. That gain is 5.9% of the cooled state's energy. In that state the Hf1–Hf1 pairs at 8.93 Å that are parallel in this order have a mean cosine of −1.00, and the Hf1–Hf1 pairs at 11.17 Å that are parallel in this order have a mean cosine of −1.00.", "In a classical Monte Carlo (UppASD) the cooled state orders at 40 K, against 63 K in mean field. Since that state isn't the collinear order that was calculated, neither of its temperatures is given as a value. Moments this small change their size as they turn, which the model leaves out, so the temperatures may be wrong by a factor of two or more.", "The response is on a k-mesh of 972 points, with a smearing of 0.1 eV.", "A metal's distant couplings converge slowly. In our test on 142 metals of up to 16 atoms, by the force theorem, a k-mesh 1.5 times as fine, with the couplings faded out by 36 Å, changed the mean-field temperature by a median 1%. It changed those stiffnesses and magnon speeds that we would give as values by a median 3%, and one in ten by over 14%, and it reversed the order's stability against small turns in 9 of the metals.", "The remaining notes are on the crystal's structure and ground state.", "The magnetic order is undecided, since a rougher run with opposed spins, which are slight within the atomic spheres, ended near or below parallel spins and wasn't followed up. DFT often gives a metal weak moments that the real one lacks, so this one's may not be real."]}, "run_times": {"this_property": ["r²SCAN single point (6 atoms, 144 k-points, spin-polarised, light settings): 7 s on 4 vCPUs (AMD EPYC).", "r²SCAN single point with exchange couplings (6 atoms, 972 k-points, spin-polarised): 5.7 min on 8 vCPUs (Intel Xeon).", "UppASD, classical Heisenberg Monte Carlo temperature scan with the model's ground state (1 spin and 314 couplings per cell, supercells of some thousands of spins): 4.9 min on 2 vCPUs (AMD EPYC).", "Together these used 56 vCPU-minutes."]}}